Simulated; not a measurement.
{"formula": "Ca3Cu2Zn2As4", "space_group": "P-3m1", "property": "point defect", "of": {"defect": "interstitial H"}, "method": {"name": "HSE06 supercell at one k-point, with the atoms held where r²SCAN left them after a search in PBEsol, and corrected for its size", "program": "VASP 6.6.1, with our DFT code for the band gap and the permittivities, and pydefect 0.10.1 for the correction", "known_error": "Hydrogen's levels were 0.09 eV from measured ones on average in eight semiconductors."}, "notes": ["Charges from +1 to −1 were calculated, in a supercell of 77 atoms whose images lie 11.0 Å apart. There, at one mean-value k-point, away from Γ, VASP relaxed 13 defect structures with PBEsol, and then, with r²SCAN, the best at each charge that the defect held. A relaxation stops, often at its first step in the second functional, once it is predicted to gain under 4 meV more in the first or 8 meV in the second, and that gain is counted. One that runs out of steps may have up to 50 meV left. The size correction (after Kumagai and Oba) uses a static permittivity of 17 to 21 by axis, from our DFT code's perturbation theory with r²SCAN. That functional gives this crystal a direct gap of only 0.21 eV, so the permittivity is a rough one, from a coarse k-mesh that avoids the points of high symmetry.", "Only its likeliest places were calculated, so a lower one may have been missed. Only the nearest neighbours are listed, so longer bonds may be left out.", "A shallow level's depth isn't the hybrid's own, since the model takes its mass and permittivity from the study in r²SCAN."], "caution": "Some of these results are doubtful; see the notes after them.", "values": {"host_band_gap_eV": 0.67, "stable_charges": [0, -1], "transition_levels": [{"charges": "0/-1", "above_valence_band_eV": 0.0, "below_conduction_band_eV": 0.67, "kind": "shallow acceptor"}]}, "structure": {"cell": {"a": 4.155, "c": 14.911}, "sites": [["Ca", "1a", 0, 0, 0], ["Ca", "2c", 0, 0, 0.2661], ["Cu", "2d", "1/3", "2/3", 0.1347], ["Zn", "2d", "1/3", "2/3", 0.5616], ["As", "2d", "1/3", "2/3", 0.3876], ["As", "2d", "1/3", "2/3", 0.8669]], "relaxed_in": "r²SCAN", "starting_structure": "a calculated one from the Open Quantum Materials Database"}, "ground_state": {"method": "r²SCAN", "program": "our DFT code", "energy_above_hull_meV_per_atom": 0, "magnetic_order": "none"}, "notes_on_the_results": {"notes": ["VASP then ran HSE06 on three of the defect's structures and on the perfect cell, with the atoms held. Those are the states that were stable in r²SCAN or might become so, and the hybrid hasn't tested any other charge. The valence-band top is the perfect cell's highest level, moved by r²SCAN's step from its k-point to the true top, and the gap of 0.7 eV is HSE06's by our DFT code.", "As the Fermi level rises through the gap, the defect's charge goes from 0 to −1. (0/−1) is shallow: no deeper state of its hole was found, and a hydrogen-like model with a calculated band mass of 0.25 free-electron masses binds it by under 0.01 eV. No positive state was found to be stable in the gap.", "Counting from the valence-band top, the study from r²SCAN's energies, in the same gap, has (0/−1) shallow, under 0.01 eV from the valence-band top by a hydrogen-like model.", "At a charge of −1, it has 1 Cu at 1.55 Å and 3 Ca at 2.28 Å.", "In HSE06 some of the charge is in a band at a charge of 0, so that state is left out.", "In r²SCAN the lowest state at a charge of −1 came from the proton's own structure, and lies 0.38 eV below the best from the other starting structures.", "These further numbers aren't settled. A state at a charge of 0 isn't counted, since some of the charge is in a band. If it is counted, then by HSE06's own states, at 0 and −1, (0/−1) lies 0.28 eV inside the valence band. The energy of so spread a hole depends on the cell. At its one k-point, the perfect crystal's highest filled level lies 0.50 eV below the valence-band top, and the hole gains up to 0.08 eV by exchange with itself.", "The remaining notes are on the crystal's structure and ground state.", "In r²SCAN, a gap as narrow as this crystal's is often half the real one, or less."]}, "run_times": {"this_property": ["Our DFT code, r²SCAN single point (11 atoms, 72 k-points): 8 s on 4 vCPUs (AMD EPYC).", "Our DFT code, HSE06 single point with band energies, 3 runs (11 atoms, 98 k-points): from 69 s (bands at 1 k-point) to 2.2 min (bands at 4 k-points) on 16 vCPUs (AMD EPYC), summing to 4.7 min.", "Our DFT code, r²SCAN single point with band energies (11 atoms, 98 k-points, bands at 4 k-points): 7 s on 4 vCPUs (AMD EPYC).", "Our DFT code, r²SCAN DFPT permittivity and Born charges with their ground state (11 atoms, 54 k-points): 3.0 min on 16 vCPUs (AMD EPYC).", "Our DFT code, r²SCAN DFPT Γ-point phonons with their ground state (11 atoms, 54 k-points): 8.1 min on 16 vCPUs (AMD EPYC).", "pydefect, finite-size charge corrections, 16 runs: 2 to 3 s each on 4 vCPUs (AMD EPYC), summing to 37 s.", "Its runs, timed or not, include those on the perfect crystal, and the semilocal search for the defect's structures."]}}